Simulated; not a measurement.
{"formula": "Sr2MgSn", "space_group": "Fm-3m", "property": "Mössbauer parameters", "of": {"nucleus": "119Sn"}, "method": {"name": "r²SCAN", "program": "dft", "known_error": "In our tests its isomer shifts missed 27 measured ones by 0.12 mm/s on average, and its splittings were typically a quarter off, and too large for tin(II)."}, "notes": ["The parameters are for atoms at rest. Velocities are for the γ ray of 23.87 keV.", "The isomer shift is against CaSnO₃ or SnO₂, from the density at the nucleus by a straight line that is fitted to the measured shifts of 27 sites. How well it ranks similar crystals hasn't been tested.", "The values leave out spin–orbit coupling."], "values": {"sites": {"Sn": {"isomer_shift_mm_per_s": 2.02, "quadrupole_splitting_mm_per_s": 0}}}, "structure": {"cell": {"a": 8.135}, "sites": [["Sr", "8c", 0.25, 0.25, 0.25], ["Mg", "4a", 0, 0, 0], ["Sn", "4b", 0.5, 0.5, 0.5]], "relaxed_in": "r²SCAN", "starting_structure": "a calculated one from the Alexandria database"}, "ground_state": {"method": "r²SCAN", "program": "dft", "energy_above_hull_meV_per_atom": 119, "magnetic_order": "none"}, "notes_on_the_results": {"notes": ["By Löwdin's projections, Sn's valence shell holds 1.40 s and 3.29 p electrons. These counts move charge from anions to cations, so they compare only between sites with like neighbours, and to about 0.03 electron. In a few test crystals an s electron was worth about +3.6 mm/s of shift, and a p electron −0.4."]}, "run_times": {"this_property": ["r²SCAN single point with electric field gradients, 2 runs (4 atoms): 7 s (14×14×14 k-mesh) and 20 s (20×20×20 k-mesh) on 4 vCPUs (AMD EPYC).", "r²SCAN single point (4 atoms, 12×12×12 k-mesh): 20 s on 4 vCPUs (Intel Xeon).", "Together these used 3.1 vCPU-minutes."]}}